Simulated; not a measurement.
{"fragment": "Cl", "formula": "Cl", "covered_by": "O*, 12 in the cell, or 9.7 a nm²", "face": "tetragonal MoSi₂(112)", "about": "Part of a network of reactions for the thermal atomic layer deposition of MoSi2 on itself. The slab was cut from the crystal at rev-vdW-DF2's lattice (a = 3.215, c = 7.867 Å), and is 8.3 Å thick, with its lowest 57% of atoms held and Si outermost. In rev-vdW-DF2 it had the lowest surface energy of 19 endings of 9 low-index faces that aren't polar, each in its smallest cell, at chemical potentials midway between those of the film's equilibria with its two neighbouring solids. In rev-vdW-DF2's tests of this slab with Cl, CO and an adatom, a finer k-mesh than the energies' moved an energy of adsorption by up to 0.02 eV (1.8%), a wider cell (where the site was the same) by 0.03 eV (2.3%), and more held layers by 0.09 eV (7.4%), where the percentages are of those energies' mean size. Its outer atoms shift off their symmetric places, in patterns that lie within 0.02 eV a cell of one another. The film is taken to be this form of the crystal, though it may grow in another, or be amorphous.", "method": "Plane-wave PAW DFT in our DFT code. rev-vdW-DF2 made the structures and vibrations, from starts that learned potentials proposed, and r²SCAN+rVV10, optB88-vdW and RPBE are single points on those structures. optB88-vdW is close kin to rev-vdW-DF2, so their agreement shows little. RPBE has no dispersion, so it binds large fragments too weakly, to the slab and to each other. A star marks what is adsorbed. Energies are electronic, with no zero-point energy unless they say so. PET-MAD ran with D3 dispersion. The slab is Mo24Si60, with its lowest 48 atoms held, in a cell of 1.24 nm² by 25 Å, with a dipole correction. Its k-mesh is 2×2 shifted for structures and 3×3 for energies, which are extrapolated from a Gaussian smearing of 0.2 eV. Each energy had a search for lower electronic states. rev-vdW-DF2's also tested for a magnet, and the other methods have spin only where it found one. In a bond or a structure the slab's atoms are marked (s) and the layer's (l), and z is from the slab's highest atom under the layer alone. Atoms count as bonded within 1.22 times the sum of their covalent radii plus 0.1 Å, and hollows of different stacking aren't told apart. Wavenumbers are with the slab held still, so by the reduced mass the stretch of a bond to one of its atoms is too low, by up to about half where that atom is much the lighter. The layer is held still too, so the stretch of a heavy atom's bond to one of its light atoms can be several times too low. The layer's copies are spectators, and whatever the equation names is added to them. Every structure has that same count, which stay whole on the slab but are arranged anew, and its energy is taken against the layer alone, as its own search arranged it, which needn't be the lowest way. What is added can squeeze the spectators into the rest of a small cell, which can cost more than on a wide face at this coverage. Only a metal atom that is added, bare or in a complex, may bond to spectators, and not if one of its ligands is their like. Any other bond to one counts as another species, and so as another step. Whether such a layer would form, or last at a process's temperature, isn't tested here.", "the_layer_alone_in_rev-vdW-DF2": {"copies_by_their_bonds": {"O to 2 Si": 7, "O to 1 Mo and 2 Si": 5}, "it_rebuilds_the_face": "It moves atoms of the slab by up to about 1.4 Å."}, "known_errors": ["Against 9 binding energies of H, O and small molecules on Ru, Rh and Ir, derived from measurements, the mean absolute error was 0.33 eV (29% of the mean size) in rev-vdW-DF2, 0.49 (43%) in r²SCAN+rVV10, 0.33 (29%) in optB88-vdW and 0.29 (25%) in RPBE. In rev-vdW-DF2, all of them were too strong. RPBE's error is mostly that of NH₃ and two alkanes, which it binds too weakly or not at all. In rev-vdW-DF2, 7 differences between them of over 0.2 eV (0.61 on average) were 25% off, and 100% had the right sign. So rev-vdW-DF2 missed our pass mark (0.2 eV and 25%, with differences under 50% off and 85% right in sign). Trends between faces are barely tested. No measured case had a halogen, a precursor or a large ligand, or was on Mo or a compound.", "That check is of clean faces. Among spectators only two values were checked, water's binding among O on Ru and CO's barrier to burning among O on Rh (with 0.44 of a layer, against the measured 0.5), and the mean absolute error was 0.18 eV (20% of the mean size) in rev-vdW-DF2, 0.33 (37%) in r²SCAN+rVV10, 0.18 (21%) in optB88-vdW and 0.27 (30%) in RPBE. These are too few for a pass.", "A lower arrangement may exist. A fragment that is no step's reactant has seldom had such a start.", "Of 161 random states and tops on covered faces, a search twice as long from another seed found one lower by over 0.1 eV for 29 (18%), by 1.12 eV at most, and only a higher one for 25. It found one for 1 of the 2 that had none.", "In 14 random cases with no spin in the narrower cells, VASP's r²SCAN+rVV10 gave the saddles' heights over their two ends within 0.008 eV of this program's on average (1.0% of their mean size), and 0.04 eV at worst."], "search": "The learned potential PET-MAD relaxed 56 starts, and then 32 changes to the lowest. Some were set aside, as one of the slab's atoms left its site (1 start). Another learned potential relaxed the lowest again. DFT relaxed 2 of the proposed structures.", "reaction": "Cl(g) → Cl*", "its_energy_eV": {"covered": {"rev-vdW-DF2": -3.7, "r²SCAN+rVV10": -3.76, "optB88-vdW": -3.72, "RPBE": -3.3, "range": "0.46 eV, 13% of their mean size (0.06 eV without RPBE)", "signs": "agree"}, "clean": {"rev-vdW-DF2": -3.78, "r²SCAN+rVV10": -3.88, "optB88-vdW": -3.77, "RPBE": -3.45}}, "rise_from_the_clean_face_eV": {"rev-vdW-DF2": 0.07, "r²SCAN+rVV10": 0.12, "optB88-vdW": 0.04, "RPBE": 0.16, "range": "0.12 eV, of values near zero (0.08 eV without RPBE)", "signs": "agree"}, "in_rev-vdW-DF2": {"bonded": "Cl to 1 Si", "bonded_on_the_clean_face": "Cl to 1 Si", "bonds_to_the_slab_Å": {"Cl1–Si(s)": [2.07]}, "bader_charge_e": -0.7, "work_function_eV": {"the_layer_alone": 5.5, "with_it": 5.7}, "to_the_nearest_spectators_Å": ["Cl1–O(l) 3.26", "Cl1–O(l) 3.46", "Cl1–O(l) 3.82"], "structure_Å": "Cl1 0.00 0.00 1.52; Si(s) 0.15 -0.11 -0.54; O(l) 1.90 -2.23 0.10; O(l) -1.14 3.22 0.97; O(l) -2.94 1.61 -0.30"}, "notes_on_the_results": {"doubts": ["Cl*, with the layer, moves an atom of the slab by about 1.58 Å, so it doesn't simply lie on the face as that was cut."]}, "run_times": ["a search for a fragment's layers with the learned potential PET-MAD (105 atoms): 2,355 s on 16 vCPUs (AMD EPYC).", "anneals by molecular dynamics, and relaxations with a learned potential, and not DFT (96 atoms): 100 s on one shared H100.", "relaxations with a learned potential, and not DFT, 2 runs (96 to 97 atoms): 1 s each on one shared H100.", "rev-vdW-DF2 relaxation of a slab in our DFT code, 7 runs (96 to 97 atoms): 58 to 147 s each on 16 vCPUs (AMD EPYC, Intel Xeon).", "rev-vdW-DF2 single point on a slab in our DFT code, with a search for lower electronic states, 5 runs (96 to 97 atoms): 35 to 279 s each on 16 vCPUs (AMD EPYC, Intel Xeon).", "a search for a fragment's poses with the learned potential PET-MAD (85 atoms): 50 s on 16 vCPUs (AMD EPYC).", "a search for a fragment's poses among spectators with the learned potential PET-MAD (97 atoms): 622 s on 16 vCPUs (Intel Xeon).", "r²SCAN+rVV10 single point on a slab in our DFT code, with a search for lower electronic states, 3 runs (96 to 97 atoms): 104 to 273 s each on 16 vCPUs (AMD EPYC).", "optB88-vdW single point on a slab in our DFT code, with a search for lower electronic states, 3 runs (96 to 97 atoms): 33 to 84 s each on 16 vCPUs (AMD EPYC, Intel Xeon).", "RPBE single point on a slab in our DFT code, with a search for lower electronic states, 3 runs (96 to 97 atoms): 27 to 77 s each on 16 vCPUs (AMD EPYC, Intel Xeon).", "rev-vdW-DF2 force constants of an adsorbate by finite differences in our DFT code (97 atoms): 80 s on 16 vCPUs (AMD EPYC)."]}